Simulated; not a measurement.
{"formula": "Cs2CeNp3O12", "space_group": "R-3m", "property": "refractive index and optical absorption", "method": {"name": "r²SCAN by independent particles, moved to HSE06's gap, without excitons, local fields, phonons or spin–orbit coupling", "program": "dft", "known_error": "We have no test on magnets, and in our tests on 54 other crystals with direct gaps over 1.2 eV, it missed the refractive index measured below the gap by 3% on average."}, "notes": ["Spin–orbit coupling, which is left out, splits a partly filled f shell, and may change the gap and this spectrum markedly.", "The onsets share the error of HSE06's gap. We have no test on such magnets, and in our tests on four magnetic dioxides of actinides HSE06 missed the measured gap by 0.3 eV on average.", "The remaining notes are on the crystal's structure and ground state.", "A partly filled 5f shell has several states in r²SCAN, and a calculation can end in one that is up to 0.1 eV per atom above the lowest, with another gap and another ranking of the magnetic orders.", "The ground state's moments on neptunium are the spins alone, without the orbital moments that spin–orbit coupling brings. The real moments on neptunium, and their order, may be quite different, or they may vanish.", "r²SCAN puts the filled 5f levels of neptunium too high and the empty ones too low, so the real gap may be much wider than r²SCAN's, as it was by 1.5 to 2 eV in our tests of three dioxides.", "With spin–orbit coupling a gap in r²SCAN is usually too narrow, so it needn't be nearer the real one than the gap without.", "r²SCAN can choose the wrong magnetic order, or give one to a crystal that really has none."], "caution": "Some of these results are doubtful; see the notes after them.", "values": {"refractive_index_at_long_wavelengths": 2.01, "electronic_permittivity": 4.05, "refractive_index_at_589_nm": 2.08, "refractive_index_at_589_nm_by_polarisation": {"across c": 2.07, "along c": 2.09}, "birefringence_at_long_wavelengths": 0.022, "birefringence_at_589_nm": 0.017, "abbe_number": 21, "onset_of_direct_absorption_at_1_per_μm_eV": 4.34, "onset_above_band_gap_eV": 0.98, "onset_of_direct_absorption_at_10_per_μm_eV": 4.43, "direct_absorption_at_589_nm_per_μm": 0, "efficiency_of_an_ideal_solar_cell_0.5_μm_thick_by_direct_absorption_percent": 0.3}, "structure": {"cell": {"a": 7.922, "c": 19.052}, "sites": [["Cs", "6c", 0, 0, 0.3797], ["Ce", "3a", 0, 0, 0], ["Np", "9d", 0.5, 0, 0.5], ["O", "18h", 0.1269, 0.8731, 0.1842], ["O", "18h", 0.1362, 0.8638, 0.935]], "relaxed_in": "r²SCAN", "starting_structure": "a calculated one from the Alexandria database"}, "ground_state": {"method": "r²SCAN", "program": "dft", "energy_above_hull_meV_per_atom": 3, "magnetic_order": "ferrimagnetic", "kind_of_order_is_decided_in_this_method": false}, "notes_on_the_results": {"notes": ["Every transition is moved up by 2.05 eV, which makes the least direct gap 3.51 eV, as in HSE06. The band gap in HSE06 is 3.35 eV, and without phonons nothing is absorbed between the two.", "The transition across r²SCAN's least direct gap, at Γ, is forbidden or nearly so: its Kane energy 2|p|²/m is under 0.01 eV. The first transition at that point whose mean Kane energy is 1 eV or more lies 2.32 eV higher.", "Direct absorption that is under 1 per μm, but can still matter in a thick piece, begins at the least direct gap of 3.51 eV.", "Some polarisation reaches 1 per μm at 3.54 eV, but from 3.60 to 4.32 eV none does, and only at 4.36 eV do they all. By axis, it is first reached at 4.33 eV across c and 3.54 eV along c. In between, the strongest absorption falls back to 0.05 per μm, at 3.65 eV.", "Up to 11 eV, the mean ε₂, smoothed by 0.1 eV, has peaks of 5.1 at 5.1 eV and 4.4 at 7.5 eV.", "The shift exceeds the gap that it corrects, so the strength of the absorption near the edge is uncertain. Where that absorption is strong, the index is uncertain too, even at long wavelengths. In a magnet one shift for all transitions is crude, and those within an ion's own shell, which colour many such crystals, are missing. With Np, spin–orbit coupling could lower the edge by anything from almost nothing to about 1.2 eV, and no value from this spectrum is corrected for that. If p, d or f levels of Np form a band edge, spin–orbit coupling mixes them, which can brighten a weak or forbidden transition, though not one that parity forbids, and can shrink the spread between polarisations. r²SCAN misplaces the f levels of Ce and Np, so the transitions from or to them are unreliable.", "The order of its spins splits polarisations that the given structure makes alike, so the spread of the onsets is unsure, and the birefringence may owe something to that order.", "A weaker band lies below the main absorption, and the onset at 1 per μm may be either's.", "The remaining notes are on the crystal's structure and ground state.", "The magnetic order is undecided, since the lowest states are too close to rank with confidence."]}, "run_times": {"this_property": ["HSE06 single point with band energies, 2 runs (18 atoms, 3×3×3 k-mesh, bands at 5 k-points, spin-polarised): 3.5 to 5.3 min each on 16 vCPUs.", "PBEsol+U single point, 2 runs (18 atoms, 2×2×2 k-mesh, spin-polarised): 44 s each on 4 vCPUs (Intel Xeon).", "PBEsol+U search for the lowest filling of the orbitals (18 atoms, 2×2×2 k-mesh, spin-polarised, light settings): 70 s on 4 vCPUs (Intel Xeon).", "r²SCAN single point with independent-particle optics, 2 runs (18 atoms, 128 k-points, spin-polarised): 68 s (1 k-point for the optics, 74 empty bands) and 17 min (116 empty bands, k·p interpolation between the k-points) on 16 vCPUs.", "Together these used 7.4 vCPU-hours."]}}